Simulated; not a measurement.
{"formula": "Gd5O4(SeO3)2Br3", "space_group": "C2/m", "property": "relaxed structure and formation energy", "method": {"name": "r²SCAN", "program": "dft", "known_error": "On oxides and halides in our tests, it missed measured formation enthalpies by 0.07 eV per atom and volumes by 1% on average. Its competing phases and elements may have used any of our builds. Put on one zero, their energies agreed within 0.13 meV per atom in nine of ten, but about one magnetic run in fifty ended in another state."}, "notes": ["A learned potential took the relaxation's first steps, and DFT finished it. No distortion of lower symmetry was looked for, except any that an order of spins or orbitals brings, so the crystal may be unstable against one.", "The hull is built from a list of measured and predicted phases of these elements, in the same method. Most of those were relaxed by a learned potential and then loosely by DFT, which in a few left the potential's cell as it was.", "A label such as Gd1 counts that element's sites, in the structure's order.", "Our list of phases has no other structure of this formula, so none was compared.", "Its gap is called direct or indirect in the zone of the magnetic cell, which is twice as large as the crystal's primitive cell and folds its bands.", "The gap in r²SCAN is typically 20 to 30% too narrow, by our tests.", "r²SCAN can choose the wrong magnetic order, or give one to a crystal that really has none."], "caution": "Some of these results are doubtful; see the notes after them.", "structure": {"cell": {"a": 12.444, "b": 5.506, "c": 10.126, "beta": 91.77}, "sites": [["Gd", "2a", 0, 0, 0], ["Gd", "4i", 0.2912, 0, 0.1014], ["Gd", "4i", 0.3925, 0, 0.7696], ["Se", "4i", 0.0835, 0, 0.6958], ["Br", "2d", 0, 0.5, 0.5], ["Br", "4i", 0.1796, 0, 0.3623], ["O", "4i", 0.2136, 0, 0.7403], ["O", "8j", 0.0466, 0.2363, 0.7998], ["O", "8j", 0.1463, 0.2533, 0.0579]], "relaxed_in": "r²SCAN", "before_relaxation": {"source": "a calculated one from the Open Quantum Materials Database", "space_group": "C2/m", "cell": {"a": 12.326, "b": 5.486, "c": 9.978, "beta": 92.51}, "sites": [["Gd", "2a", 0, 0, 0], ["Gd", "4i", 0.2929, 0, 0.1027], ["Gd", "4i", 0.3909, 0, 0.7673], ["Se", "4i", 0.0781, 0, 0.6875], ["Br", "2d", 0, 0.5, 0.5], ["Br", "4i", 0.1782, 0, 0.3679], ["O", "4i", 0.2128, 0, 0.7237], ["O", "8j", 0.0462, 0.239, 0.7993], ["O", "8j", 0.1474, 0.2533, 0.0596]]}}, "values": {"formation_energy_eV_per_atom": -2.691, "energy_above_hull_meV_per_atom": 0, "cohesive_energy_eV_per_atom": 5.57, "band_gap_eV": 3.93, "gap_is_direct": false, "least_direct_gap_eV": 3.96, "density_g_per_cm3": 6.44, "volume_Å3_per_atom": 17.34, "magnetic_order": "antiferromagnetic", "kind_of_order_is_decided_in_this_method": false, "net_moment_μB_per_formula_unit": 0.0, "dimensions_of_bonding": 3, "is_polar": false, "nearest_neighbours_Å": {"Se–O": 1.67, "Gd–O": 2.24, "Gd–Br": 3.02}, "neighbours": {"Gd1": "8 O (4 at 2.35 and 4 at 2.49 Å) [GdO₈ cube]", "Gd2": "6 O (2 at 2.26, 2 at 2.31 and 2 at 2.66 Å) and 1 Br at 3.02 Å [2 more O at 3.19 Å]", "Gd3": "5 O (1 at 2.24, 2 at 2.28 and 2 at 2.42 Å) and 3 Br (1 at 3.08 and 2 at 3.18 Å) [GdO₅Br₃ square antiprism]", "Se": "3 O (1 at 1.67 and 2 at 1.74 Å) [SeO₃ trigonal pyramid]", "Br1": "2 Gd at 3.08 Å (180° apart)", "Br2": "3 Gd (1 at 3.02 and 2 at 3.18 Å)", "O1": "1 Se at 1.67 Å and 1 Gd at 2.24 Å", "O2": "1 Se at 1.74 Å and 3 Gd (1 at 2.42, 1 at 2.49 and 1 at 2.66 Å)", "O3": "4 Gd at 2.26 to 2.35 Å"}, "shortest_distances_of_other_pairs_Å": {"Gd–Gd": 3.57}, "lowest_mixture_of_other_formulas": [{"formula": "Gd2O(SeO3)2", "space_group": "P4_2/ncm", "share_of_atoms": 0.55, "formation_energy_eV_per_atom": -2.291, "structure_is_from": "OQMD"}, {"formula": "GdOBr", "space_group": "P4/nmm", "share_of_atoms": 0.45, "formation_energy_eV_per_atom": -3.176, "structure_is_from": "the Materials Project"}], "energy_above_that_mixture_meV_per_atom": -2}, "notes_on_the_results": {"notes": ["Through its 8 O, Gd1 shares edges with 10 Gd and 2 Se. Through its 1 Br and 6 O, Gd2 shares edges with 9 Gd, and corners with 2 Se. Through its 3 Br and 5 O, Gd3 shares edges with 6 Gd, and corners with 3 Gd and 3 Se. Through its 3 O, Se shares an edge with 1 Gd, and corners with 5 Gd.", "The formation energy is relative to ferromagnetic hcp Gd, trigonal Se, solid Br₂ and O₂ molecules.", "The relaxed crystal is itself among the listed phases, one from OQMD.", "The magnetic order is undecided, since the lowest states are too close to rank with confidence."]}, "run_times": {"relaxation_and_ground_state": ["r²SCAN single point, 13 runs (20 atoms, spin-polarised): from 21 s to 37 s (both of those: 30 k-points, light settings) on 4 vCPUs (AMD EPYC), summing to 5.9 min.", "r²SCAN single point, 25 runs (spin-polarised): from 10 s (40 atoms, 18 k-points, light settings) to 46 s (20 atoms, 120 k-points) on 16 vCPUs, summing to 7.6 min.", "r²SCAN relaxation (20 atoms, 30 k-points, spin-polarised, 8 steps): 22 s on 16 vCPUs (AMD EPYC).", "r²SCAN single point with band energies, 2 runs (40 atoms, 60 k-points, spin-polarised): 43 s (bands at 21 k-points) and 68 s (bands at 45 k-points) on 16 vCPUs (AMD EPYC).", "Together these used 3.0 vCPU-hours."]}}